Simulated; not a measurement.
{"formula": "MgCoP2O7", "space_group": "P-1", "property": "magnetic ground state among collinear orders", "method": {"name": "r²SCAN+U (U = 2.3 eV on Co)", "program": "dft", "known_error": "On oxides and halides with a U in our tests, it told rightly whether a magnet has a net moment or is an antiferromagnet in 158 of 184, missed measured ordered moments by 0.3 μB on average, and gave an order to 10 of 11 that really have none. Its competing phases and elements may have used any of our builds. Put on one zero, their energies agreed within 0.13 meV per atom in nine of ten, but about one magnetic run in fifty ended in another state."}, "notes": ["The moments are spins alone, and a site's is that within a sphere whose radius is about 0.4 of its atom's shortest bond.", "In our tests on oxides, the gap in r²SCAN with a U missed measured ones by 0.5 eV on average, and was about as often too wide as too narrow."], "caution": "Some of these results are doubtful; see the notes after them.", "values": {"magnetic_order": "antiferromagnetic", "kind_of_order_is_decided_in_this_method": true, "net_moment_μB_per_formula_unit": 0.0, "site_moments_μB": {"Co": [2.59, -2.59]}, "list_of_orders": [{"order": "the ground state's order (spins opposed in none of the Co–Co pairs at 4.14 Å, none at 4.94 Å, all at 5.11 Å and all at 5.17 Å)", "energy_meV_per_magnetic_atom": -2.0}, {"order": "spins opposed in all of the Co–Co pairs at 4.14 Å, none at 4.94 Å, all at 5.11 Å and none at 5.17 Å", "energy_meV_per_magnetic_atom": -2.0}, {"order": "spins opposed in none of the Co–Co pairs at 4.14 Å, none at 4.94 Å, all at 5.11 Å and none at 5.17 Å", "energy_meV_per_magnetic_atom": -1.9}, {"order": "spins opposed in all of the Co–Co pairs at 4.14 Å, none at 4.94 Å, all at 5.11 Å and all at 5.17 Å", "energy_meV_per_magnetic_atom": -1.9}, {"order": "parallel spins", "energy_meV_per_magnetic_atom": 0}]}, "structure": {"cell": {"a": 5.444, "b": 6.373, "c": 7.322, "alpha": 82.21, "beta": 86.87, "gamma": 71.97}, "sites": [["Mg", "2i", 0.1681, 0.3426, 0.3503], ["Co", "2i", 0.2476, 0.8365, 0.8041], ["P", "2i", 0.2696, 0.8043, 0.3856], ["P", "2i", 0.3064, 0.3139, 0.9077], ["O", "2i", 0.1107, 0.0448, 0.3291], ["O", "2i", 0.107, 0.6483, 0.4292], ["O", "2i", 0.1421, 0.5463, 0.8286], ["O", "2i", 0.1895, 0.1334, 0.889], ["O", "2i", 0.391, 0.3114, 0.1043], ["O", "2i", 0.4267, 0.727, 0.2051], ["O", "2i", 0.4526, 0.7835, 0.5427]], "relaxed_in": "r²SCAN+U (U = 2.3 eV on Co)", "starting_structure": "a calculated one from the Alexandria database"}, "ground_state": {"method": "r²SCAN+U", "program": "dft", "energy_above_hull_meV_per_atom": 1}, "notes_on_the_results": {"notes": ["By their coarse meshes of k-points, the list's energies can be several meV off.", "Spins are parallel out to 4.94 Å, and opposed in all of the Co–Co pairs at 5.11 Å and in all at 5.17 Å. The spins form (1 1 −1) layers 1.6 to 2.1 Å apart, two up and two down.", "This is the lowest state found from 17 collinear starts. The list's distances and energies, per Co, are from rougher runs with fewer k-points, on the structure relaxed from parallel spins. With the full k-points, and relaxed only where that promised a gain, this state lies 2.0 meV per Co below parallel spins. Relaxing this order promised next to no gain, so its structure is the one to which the parallel start relaxed. The list leaves out further states, from −1.3 up.", "The electrons with a U may settle in several states, and this is the lowest that a search found in this cell."]}}